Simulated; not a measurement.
{"formula": "Li3Al2", "space_group": "R-3m", "property": "relaxed structure and ground state", "method": {"name": "BEEF-vdW", "program": "VASP 6.6.1", "in_general": "The crystal is relaxed with density functional theory in VASP, a plane-wave PAW code, using BEEF-vdW, a nonlocal van der Waals functional that was trained on molecules, solids and surfaces, with spin. DFT starts from a learned potential's guess (PET-MAD or PET-OMat) where that lies near the starting structure, and from the starting structure too where the guess goes far. A few collinear magnetic orders are tried wherever a moment survives, and the relaxation keeps the starting symmetry unless such an order lowers it. All this is at 0 K, for perfectly ordered crystals, without zero-point energy, spin–orbit coupling or a Hubbard U. VASP gives the energies, forces and stresses, and our own optimiser moves the atoms and the cell, with the stress corrected for the finite cutoff."}, "values": {"volume_Å3_per_atom": 15.93, "density_g_per_cm3": 1.56, "formation_energy_eV_per_atom": -0.18, "band_gap_eV": 0.0, "magnetic_order": "none"}, "structure": {"cell": {"a": 4.443, "c": 13.975}, "sites": [["Li", "3a", 0, 0, 0], ["Li", "6c", 0, 0, 0.4027], ["Al", "6c", 0, 0, 0.198]], "relaxed_in": "BEEF-vdW", "starting_structure": "a calculated one from the Materials Project", "before_relaxation": {"space_group": "R-3m", "cell": {"a": 4.434, "c": 14.119}, "sites": [["Li", "3a", 0, 0, 0], ["Li", "6c", 0, 0, 0.4022], ["Al", "6c", 0, 0, 0.1964]]}}, "notes_on_the_results": {"notes": ["Relaxed Li₃Al₂: space group R-3m, 5 atoms in the primitive cell, 15.93 Å³ per atom, 1.56 g/cm³", "Neighbours: Li1 has 6 Li at 2.74 Å and 8 Al (2 at 2.77 and 6 at 3.19 Å). Li2 has 7 Li (1 at 2.72, 3 at 2.74 and 3 at 3.22 Å) and 7 Al (3 at 2.73, 1 at 2.86 and 3 at 3.13 Å). Al has 3 Al at 2.71 Å and 11 Li at 2.73 to 3.19 Å.", "Formation energy: −0.180 eV per atom, from bcc Li (space group Im-3m) and fcc Al (space group Fm-3m).", "Magnetism: no moments survive from a start with parallel spins.", "Band gap (BEEF-vdW): none, so it is a metal. The density of states at the Fermi level, averaged over about 0.1 eV, is 0.19 per eV per atom."]}, "run_times": {"this_calculation": ["VASP, BEEF-vdW single point, 2 runs (5 atoms): 17 s (4×4×4 k-mesh, spin-polarised, light settings) and 29 s (675 k-points) on 16 vCPUs (AMD EPYC).", "The learned potential PET-OMat, finite-difference Hessian to precondition DFT's relaxation, 2 runs (5 atoms): 8 to 9 s each on 4 vCPUs (AMD EPYC).", "VASP, BEEF-vdW relaxation, 2 runs (5 atoms): 54 s (675 k-points, 3 steps) and 74 s (245 k-points, 5 steps) on 16 vCPUs (AMD EPYC).", "VASP, BEEF-vdW single point with band energies (5 atoms, 675 k-points, bands at 165 k-points): 30 s on 16 vCPUs (AMD EPYC).", "Together these used 56 vCPU-minutes."]}}